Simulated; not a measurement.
{"formula": "KAl9O14", "space_group": "P2_1/c", "property": "elastic stiffness", "method": {"name": "r²SCAN, from the stresses under strains of about 1% with the atoms relaxed, at 0 K", "program": "dft", "known_error": "In our tests of r²SCAN on semiconductors and insulators without moments, the bulk modulus was typically 6% from the measured one (167 crystals), and the shear modulus 4%, mostly too high (57)."}, "notes": ["The constants are the independent ones, in Voigt's notation, with x along a and y in the plane of a and b.", "The first three moduli are a polycrystal's, as Hill's means of Reuss's and Voigt's bounds, and they give the sound speeds and the Debye temperature. The hydrostatic bulk modulus is a single crystal's, in the limit of zero pressure. The minimum conductivity is Cahill's estimate of what vibrations alone would carry in the same solid fully disordered, at high temperature, and isn't the crystal's.", "An elastically stable crystal can still have unstable vibrations.", "The remaining notes are on the crystal's structure and ground state.", "The gap in r²SCAN is typically 20 to 30% too narrow, by our tests."], "values": {"bulk_modulus_GPa": 165, "shear_modulus_GPa": 88.5, "young_modulus_GPa": 225, "poisson_ratio": 0.27, "elastically_stable": true, "elastic_constants_GPa": {"C11": 253, "C12": 99.5, "C13": 117, "C22": 247, "C23": 127, "C33": 322, "C44": 112, "C55": 84.7, "C66": 93.2, "C15": 2.1, "C25": 13.3, "C35": 18.2, "C46": 8.2}, "density_g_per_cm3": 3.24, "hydrostatic_bulk_modulus_GPa": 163, "bulk_modulus_bounds_GPa": [163, 168], "shear_modulus_bounds_GPa": [87.1, 89.8], "universal_anisotropy_index": 0.19, "bulk_over_shear_modulus": 1.87, "young_moduli_along_x_y_z_GPa": [196, 183, 234], "linear_compressibilities_along_x_y_z_per_TPa": [2.39, 2.45, 1.32], "longitudinal_sound_speed_km_per_s": 9.35, "transverse_sound_speed_km_per_s": 5.23, "mean_sound_speed_km_per_s": 5.82, "debye_temperature_K": 784, "minimum_lattice_thermal_conductivity_W_per_m_K": 2.3}, "structure": {"cell": {"a": 8.197, "b": 7.68, "c": 9.694, "beta": 121.76}, "sites": [["K", "2a", 0, 0, 0], ["Al", "2b", 0.5, 0, 0], ["Al", "4e", 0.1739, 0.0024, 0.6716], ["Al", "4e", 0.1762, 0.1884, 0.4075], ["Al", "4e", 0.2293, 0.6655, 0.8784], ["Al", "4e", 0.4345, 0.3233, 0.7785], ["O", "4e", 0.0794, 0.7073, 0.2101], ["O", "4e", 0.0959, 0.5628, 0.9492], ["O", "4e", 0.2455, 0.1027, 0.8744], ["O", "4e", 0.2541, 0.2059, 0.6147], ["O", "4e", 0.2941, 0.0415, 0.3323], ["O", "4e", 0.4067, 0.7133, 0.5385], ["O", "4e", 0.4275, 0.5831, 0.2888]], "relaxed_in": "r²SCAN", "starting_structure": "a measured one from the Crystallography Open Database"}, "ground_state": {"method": "r²SCAN", "program": "dft", "energy_above_hull_meV_per_atom": 16, "magnetic_order": "none"}, "run_times": {"this_property": ["r²SCAN relaxation in a fixed cell for the elastic constants, 9 runs (48 atoms, 36 k-points): from 18 s (3 steps) to 39 s (5 steps) on 16 vCPUs (AMD EPYC), summing to 4.3 min."]}}